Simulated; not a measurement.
{"formula": "PtS2Cl2", "space_group": "C2/m", "property": "relaxed structure and formation energy", "method": {"name": "r²SCAN+rVV10", "program": "dft", "known_error": "On layered crystals in our tests, it missed measured formation enthalpies by 0.08 eV per atom and volumes by 1.9% on average. Its competing phases and elements may have used any of our builds. Put on one zero, their energies agreed within 0.13 meV per atom in nine of ten, but about one magnetic run in fifty ended in another state."}, "notes": ["A learned potential took the relaxation's first steps, and DFT finished it. No distortion of lower symmetry was looked for, except any that an order of spins or orbitals brings, so the crystal may be unstable against one.", "The values with spin–orbit coupling rest on a further run, with no atom moved. All the others leave it out.", "The hull is built from a list of measured and predicted phases of these elements, in the same method. Most of those were relaxed by a learned potential and then loosely by DFT, which in a few left the potential's cell as it was.", "In our tests the cohesive energies of 22 transition metals missed by 0.4 eV per atom on average, and a compound carries its elements' errors in proportion.", "The formation energy is relative to fcc Pt, orthorhombic S₈ and Cl₂ molecules.", "Our list of phases has no other structure of this formula, so none was compared."], "caution": "Some of these results are doubtful; see the notes after them.", "structure": {"cell": {"a": 13.406, "b": 3.593, "c": 4.347, "beta": 98.49}, "sites": [["Pt", "2a", 0, 0, 0], ["S", "4i", 0.4458, 0, 0.3007], ["Cl", "4i", 0.166, 0, 0.2509]], "relaxed_in": "r²SCAN+rVV10", "before_relaxation": {"source": "a guess, made by putting other elements into another crystal's structure, and relaxing or resizing it with learned potentials", "space_group": "C2/m", "cell": {"a": 14.507, "b": 3.594, "c": 4.378, "beta": 101.22}, "sites": [["Pt", "2a", 0, 0, 0], ["S", "4i", 0.45, 0, 0.2947], ["Cl", "4i", 0.1562, 0, 0.2688]]}}, "values": {"formation_energy_eV_per_atom": -0.523, "energy_above_hull_meV_per_atom": 0, "cohesive_energy_eV_per_atom": 3.5, "band_gap_eV": 0.93, "gap_is_direct": false, "least_direct_gap_eV": 0.96, "density_g_per_cm3": 5.29, "volume_Å3_per_atom": 20.71, "magnetic_order": "none", "formation_energy_with_spin_orbit_eV_per_atom": -0.525, "band_gap_with_spin_orbit_eV": 0.97, "least_direct_gap_with_spin_orbit_eV": 0.99, "dimensions_of_bonding": 2, "is_polar": false, "nearest_neighbours_Å": {"S–S": 2.09, "Pt–Cl": 2.33}, "neighbours": {"Pt": "2 Cl at 2.33 Å and 4 S at 2.40 Å [PtCl₂S₄ octahedron, angles 83 to 97°]", "S": "1 S at 2.09 Å and 2 Pt at 2.40 Å", "Cl": "1 Pt at 2.33 Å"}, "shortest_distances_of_other_pairs_Å": {"Pt–Pt": 3.59}, "lowest_mixture_of_other_formulas": [{"formula": "PtS2Cl8", "space_group": "P2_1/c", "share_of_atoms": 0.55, "formation_energy_eV_per_atom": -0.517, "structure_is_from": "the Materials Project"}, {"formula": "PtS2", "space_group": "P-3m1", "share_of_atoms": 0.45, "formation_energy_eV_per_atom": -0.444, "structure_is_from": "the Materials Project"}], "energy_above_that_mixture_meV_per_atom": -39}, "notes_on_the_results": {"notes": ["Through its 4 S and 2 Cl, Pt shares edges with 2 Pt.", "The strongest bonds, judged by their lengths, form layers, and the shortest contact between those is Cl–Cl at 3.40 Å.", "No moments survive from a start with parallel spins.", "The band gap is indirect, from the zone-boundary point k = (1, 0, −0.5) to a point near k = (0, 0.47, 0). The least direct gap lies at the zone-boundary point k = (0, 0, 0.5). Here k is in the reciprocal axes of the conventional cell.", "In our tests on compounds of Rh, Ir, Pd, Pt or Au with oxygen or a halogen, so narrow a gap in r²SCAN+rVV10 was typically 45 to 65% narrower than HSE06's, which may itself be too wide."]}, "run_times": {"relaxation_and_ground_state": ["The learned potential PET-MAD, first guess at the structure, which DFT may not use (5 atoms): 11 s on 4 vCPUs (AMD EPYC).", "r²SCAN+rVV10 single point, 2 runs (5 atoms): 7 s (100 k-points, spin-polarised) and 7 s (120 k-points) on 4 vCPUs (AMD EPYC).", "r²SCAN+rVV10 relaxation, 2 runs (5 atoms, 100 k-points): 6 s (2 steps) and 15 s (9 steps) on 4 vCPUs (AMD EPYC).", "r²SCAN+rVV10 relaxation (5 atoms, 405 k-points, 5 steps): 7 s on 16 vCPUs (AMD EPYC).", "r²SCAN+rVV10 single point with band energies (5 atoms, 240 k-points, bands at 316 k-points): 6 s on 16 vCPUs (AMD EPYC).", "r²SCAN+rVV10 single point with band energies (5 atoms, 240 k-points, bands at 40 k-points): 6 s on 4 vCPUs (AMD EPYC).", "r²SCAN+rVV10+SOC single point with band energies (5 atoms, 120 k-points, bands at 10 k-points): 5 s on 16 vCPUs (AMD EPYC).", "Together these used 8.3 vCPU-minutes."]}}